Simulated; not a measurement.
{"title": "Selective deposition: a molecule's loss from a full layer of SiMe₃(OMe) [methoxytrimethylsilane] on bare Mo(110), by H₂ [hydrogen]", "notation": "A star marks what is bound to the surface. Where an atom or a bond is called the face's, it may be the layer's.", "scope": "Only a few sorts of loss were searched, and “the by-product” is whatever leaves the layer. The co-reactant has to react within the layer. Any that splits elsewhere on the metal and diffuses in is left out. No other isomer of what leaves was searched.", "series": [{"series": "Selective deposition: a molecule's loss from a layer of SiMe₃(OMe) [methoxytrimethylsilane] on each surface, by H₂ [hydrogen]", "what_changes": "the surface"}, {"series": "Selective deposition: a molecule's loss from a layer of each inhibitor on bare Mo(110), by H₂ [hydrogen]", "what_changes": "the inhibitor"}, {"series": "Selective deposition: a molecule's loss from a layer of SiMe₃(OMe) [methoxytrimethylsilane] on bare Mo(110), by each co-reactant", "what_changes": "the co-reactant"}], "method": {"slab": "The slab was cut from the bulk crystal, with 4 atomic layers. The lowest 2 are held at the bulk's places. Its pattern was then repeated in a wider cell. It carries a layer of SiC₄H₁₁O from SiMe₃(OMe), held by C–Mo and O–Mo bonds (SiMe₃(OMe) → SiC₄H₁₁O* + ½ H₂), with 4 in the cell, or 2.6 per nm². Learned potentials proposed that packing, and it's full by our own criterion. For each sort of loss up to three molecules were tried, from the half that the potential finds better held (or the nearest pairs, for a disulfide), and the easiest is given. A weaker one may go sooner, and the last ones later. For this record DFT relaxed all but the 44 held atoms of the slab's 156 (Mo₈₈Si₄C₁₆H₄₄O₄), in a periodic cell of 12.96 by 13.34 Å at 117° (1.54 nm²) that is 27.5 Å high.", "dft": "Plane-wave PAW DFT, with a cutoff of 540 eV (around which the plane waves fade out), a 2×2 mesh of k-points shifted from Γ by 0.5 and 0.5 of a step, Gaussian smearing of 0.2 eV and a dipole correction. Each gas is one molecule in a box, at the same cutoff. Structures were converged on r²SCAN+rVV10's own forces, to 0.03 eV/Å unless a doubt says otherwise, by our optimiser, in which a learned potential only chooses the next point. Each energy is then a single point with a search for lower electronic states, magnetic ones included. The values in optB88-vdW, rev-vdW-DF2 and RPBE are such single points on r²SCAN+rVV10's structures, and not those methods' own minima or saddles. RPBE has no dispersion term, so can put a state that dispersion binds, as it does a large adsorbed molecule, far too high.", "search_for_poses": "The bound state is the lowest unreacted one that the searches for reactions met, so only places near the reacting sites were tried.", "search_for_reactions": "The sorts of reaction were chosen by rule, from the molecule's groups and the face's sites. Each was searched with the potential PET-MAD (PET-MAD-S 1.6, learned from r²SCAN without spin), with D3(BJ) added, from many docked starts at a few sites of each kind, by climbing from half-made bonds and by driving them. DFT followed the likeliest paths of the likeliest sorts, going by their tops and by how firmly their products are held. A product is its own path's, and a lower one may lie at another site. A saddle has a negative curvature in DFT, and was followed down on both sides. No barrier was searched for between the gas, the bound state and a path's own start. A lower path, or another reaction altogether, may exist.", "warnings": "The optimiser's points go through the program's interface for dynamics, which can warn of a trajectory's energy whenever the search jumps to an unrelated structure. A real change of electronic state at a given structure shows against its single point, and is then listed as a doubt.", "states": "All of these are r²SCAN+rVV10's, unless a key names another method. An atom's number is its place in the cell, and a bonded neighbour is any atom within about 1.3 times the sum of the covalent radii, which at a saddle can be a mere contact. Energies count from the surface before the step, with any arriving gas far away. An imaginary wavenumber is from DFT's curvature along a direction that the optimiser's model gave, so its size is a lower limit. Where a molecule has no bound empty level, its LUMO is a state of its box. A d band's centre is taken from 10 eV below the Fermi level to 5 eV above. The dipole is the whole cell's, and is positive where its positive end is on top. Lists of vibrations hold the other atoms still, and so can give a smaller imaginary one. Positions are those of the molecule and the atoms that hold it, with the vacuum along +z."}, "known_errors": ["This method's transition states missed our check against measurements: r²SCAN+rVV10 put 18 of 19, mostly of small molecules on silicon and metals, lower against the gas than experiments do, and was off by 0.38 eV on average (76% of their mean size, or 3.7 decades in a rate at 250 °C), and rev-vdW-DF2 by 0.30 eV (59%). A second check judged r²SCAN+rVV10's mean errors by pass marks that we fixed beforehand. Its measurements are mostly of small molecules, and its desorptions mostly of weakly bound ones, near 200 K. The 55 free-energy barriers to desorption from metals were 22% off, mostly too high, which passes, but is no better than guessing one value for all (rev-vdW-DF2 was 30% off, mostly too low, and misses). Without Au and Ag r²SCAN+rVV10's error is 32%, which would miss. The 31 on bare oxides and graphite were 18% off, which passes (rev-vdW-DF2 was 29% off, and misses). The 20 prefactors of desorption were 1.5 decades off, mostly too high, which only just passes, but is no better than guessing one value for all. The 16 free-energy barriers to a first reaction on metals were 26% off, mostly too low, which misses (rev-vdW-DF2 was 26% off, mostly too low, and misses). The 14 free-energy barriers to a layer's decomposition on metals were 51% off, mostly too high, which misses, and is no better than guessing one value for all (rev-vdW-DF2 was 50% off, and misses). The worst was four times too high, in a perfect layer that left its fragments no free site, and 3 more layers gave no value. The 10 chances that a precursor reacts at a collision were 4.2 decades off, too high in 8, which misses, and is no better than guessing one value for all (rev-vdW-DF2 was 4.0 decades off, too high in 8, and misses). About half of those references are our estimates from the dose that saturates a face, whereas the calculation is for its best site. The 12 chances that H₂ or CH₄ reacts at a collision with a metal were 1.6 decades off, too high in 12, which passes (rev-vdW-DF2 was 1.0 decades off, too high in 10, and passes). The 43 full layers' densities were 27% off, which misses. On metals the outcome was right for 42 of 43 molecules that react on heating, and 18 of 27 that leave whole, which misses. Another 5 of its slowest cases hadn't ended. No rate was checked for a precursor of Mo, Ru or Hf, on a native oxide, or for any precursor on a layer.", "Outside the rates, energies are electronic ones, extrapolated to no smearing, with no zero-point, thermal or entropy terms and no spin–orbit coupling. They hold for this slab and coverage, and the slab's size wasn't varied for this case.", "The layer is one small, perfect patch, and its neighbours' rearranging adds noise to every energy. A molecule beside a gap, a step or an earlier loss may go much sooner. One that has made further bonds to the face or to its neighbours, which this layer leaves out, may go much later.", "These are calculated steps on ideal slabs, and no forecast of whether or where a film grows, even where the methods agree. A rule that we built on such steps called 22 of 50 published cases of selective deposition rightly (44%), where always saying “no selectivity” gets 25."], "doubts": ["Some of these results are doubtful; see the notes after them."], "binding": {"value": {"quantity": "adsorption energy, which is negative where it binds. With its sign turned it's the barrier to desorption, if none lies in the way of adsorption", "eV": {"r²SCAN+rVV10": -0.5, "optB88-vdW": -0.35, "rev-vdW-DF2": -0.39, "RPBE": -0.09}, "agreement": "The slab's 3 methods with dispersion agree on the sign, and span 0.15 eV, or 30% of r²SCAN+rVV10's value. RPBE, without dispersion, has the same sign as r²SCAN+rVV10."}, "held_by": "2 bonds between its H and the face's Mo", "shortest_distances_Å": {"its H to the face's Mo": 1.85}, "its_most_stretched_bond": "H–H, by 24%", "states": {"the surface alone": {"bonded_neighbours_Å": {"Mo75": "10 Mo at 2.64 to 3.20"}, "bader_charges_e": {"Mo75": -0.1}, "work_function_eV": 2.72, "d_band_centres_from_the_fermi_level_eV": {"Mo75": -0.35}, "dipole_e_Å": 1.82}, "the free molecule": {"bonded_neighbours_Å": {"H157": "H158 0.74", "H158": "H157 0.74"}, "bader_charges_e": {"H157": 0.0, "H158": 0.0}, "homo_lumo_gap_eV": {"r²SCAN+rVV10": 10.91}}, "the bound molecule": {"bonded_neighbours_Å": {"Mo75": "H158 1.85, H157 1.86, 10 Mo at 2.69 to 3.21", "H157": "H158 0.92, Mo75 1.86", "H158": "H157 0.92, Mo75 1.85"}, "bader_charges_e": {"Mo75": 0.09, "H157": -0.12, "H158": -0.14, "sum over the atoms from the gas": -0.26}, "work_function_eV": 2.71, "dipole_e_Å": 1.83}}, "vibrations": {"method": "r²SCAN+rVV10, harmonic, with imaginary wavenumbers written as negative", "moving_atoms": "H3", "zero_point_energy_less_the_reactants_eV": 0.07, "wavenumbers_per_cm": [2629, 2117, 1662, 1150, 1031, 840, 448, 326, 108]}, "positions_Å": "Mo75 5.73 3.78 12.65; H157 5.10 3.86 14.40; H158 6.00 4.00 14.47"}, "reactions": [{"sort": "the group's replacement by the co-reactant", "equation": "C₄H₁₁OSi* + H₂ → SiMe₃(OMe) + H*", "reacting_bonds": {"where_the_path's_search_began": "at a Mo atom bonded to ten Mo, for the first molecule that was tried", "bonds_to_form": ["H158–C102"], "bonds_to_break": ["H157–H158"], "pairs_that_the_search_drew_together": ["H157–Mo87"], "bonds_free_to_break_or_stay": ["C102–Mo69", "C102–Mo70", "O103–Mo67"]}, "outcome": "Two saddles were found on the path. Another proposed path has a saddle 1.12 eV lower in r²SCAN+rVV10, but was passed over, as its product was poorer or its other stages higher or not found.", "doubts": ["Some of these results are doubtful; see the notes after them."], "values": [{"quantity": "barrier, from the bound molecule to the highest saddle", "eV": {"r²SCAN+rVV10": 0.57, "optB88-vdW": 0.61, "rev-vdW-DF2": 0.56, "RPBE": 0.55}, "agreement": "The slab's 3 methods with dispersion span 0.05 eV, or 9% of r²SCAN+rVV10's value."}, {"quantity": "energy of the highest saddle, from the reactants apart", "eV": {"r²SCAN+rVV10": 0.07, "optB88-vdW": 0.26, "rev-vdW-DF2": 0.17, "RPBE": 0.46}, "agreement": "The slab's 3 methods with dispersion agree on the sign, and span 0.19 eV, about a value near zero. RPBE, without dispersion, has the same sign as r²SCAN+rVV10."}, {"quantity": "largest rise to a saddle on the path itself, between the two states that give it in r²SCAN+rVV10", "definition": "The energy of saddle 2 less that of intermediate 2. It's the path's largest rise from a minimum to a later saddle.", "eV": {"r²SCAN+rVV10": 1.71, "optB88-vdW": 1.63, "rev-vdW-DF2": 1.6, "RPBE": 1.58}, "agreement": "The slab's 3 methods with dispersion span 0.11 eV, or 6% of r²SCAN+rVV10's value."}, {"quantity": "reaction energy with all the products on the surface, from the reactants apart", "eV": {"r²SCAN+rVV10": -0.51, "optB88-vdW": -0.42, "rev-vdW-DF2": -0.4, "RPBE": -0.22}, "agreement": "The slab's 3 methods with dispersion agree on the sign, and span 0.11 eV, or 22% of r²SCAN+rVV10's value. RPBE, without dispersion, has the same sign as r²SCAN+rVV10."}, {"quantity": "reaction energy with the by-product in the gas, from the reactants apart", "eV": {"r²SCAN+rVV10": 0.38, "optB88-vdW": 0.53, "rev-vdW-DF2": 0.34, "RPBE": -1.17}, "agreement": "The slab's 3 methods with dispersion agree on the sign, and span 0.19 eV, or 50% of r²SCAN+rVV10's value. RPBE, without dispersion, has the opposite sign to r²SCAN+rVV10."}, {"quantity": "desorption energy of the by-product, which includes the surface's relaxation afterwards, with no barrier searched for", "eV": {"r²SCAN+rVV10": 0.89, "optB88-vdW": 0.94, "rev-vdW-DF2": 0.74, "RPBE": -0.95}, "agreement": "The slab's 3 methods with dispersion agree on the sign, and span 0.20 eV, or 22% of r²SCAN+rVV10's value. RPBE, without dispersion, has the opposite sign to r²SCAN+rVV10."}], "notes": ["Where two minima follow each other on the path, the saddle between them wasn't located. They can differ in conformation or in bonding."], "states": [{"state": "the path's start", "is": "a minimum", "energy_eV": -0.05, "lengths_Å": {"H158–C102": 4.35, "H157–H158": 0.75, "H157–Mo87": 3.96, "C102–Mo69": 2.39, "C102–Mo70": 2.29, "O103–Mo67": 2.2}}, {"state": "saddle 1", "is": "a saddle", "energy_eV": 0.01, "lengths_Å": {"H158–C102": 3.89, "H157–H158": 0.76, "H157–Mo87": 2.97, "C102–Mo69": 2.39, "C102–Mo70": 2.29, "O103–Mo67": 2.21}, "angles_deg": {"H157–H158–C102": 52, "Mo69–C102–H158": 79, "Mo70–C102–H158": 136}, "imaginary_wavenumber_per_cm": 234, "bonded_neighbours_Å": {"Mo67": "O103 2.21, 10 Mo at 2.66 to 3.16", "Mo69": "C102 2.39, 10 Mo at 2.65 to 3.16", "Mo70": "C102 2.29, 10 Mo at 2.66 to 3.19", "Mo87": "10 Mo at 2.65 to 3.16", "C102": "H105 1.10, H104 1.12, O103 1.48, Mo70 2.29, Mo69 2.39", "O103": "C102 1.48, Si89 1.69, Mo67 2.21", "H157": "H158 0.76", "H158": "H157 0.76"}, "bader_charges_e": {"Mo67": 0.23, "Mo69": 0.09, "Mo70": 0.16, "Mo87": -0.01, "C102": -0.04, "O103": -1.39, "H157": -0.03, "H158": -0.02}, "work_function_eV": 2.69, "dipole_e_Å": 1.85}, {"state": "intermediate 1", "is": "a minimum", "energy_eV": -0.39, "lengths_Å": {"H158–C102": 3.53, "H157–H158": 0.89, "H157–Mo87": 1.86, "C102–Mo69": 2.45, "C102–Mo70": 2.26, "O103–Mo67": 2.2}, "other_bonds_since_the_reactants": "Mo87–H158 formed"}, {"state": "intermediate 2", "is": "a minimum", "energy_eV": -1.64, "lengths_Å": {"H158–C102": 2.97, "H157–H158": 2.74, "H157–Mo87": 1.9, "C102–Mo69": 2.45, "C102–Mo70": 2.26, "O103–Mo67": 2.21}, "bonded_neighbours_Å": {"Mo67": "O103 2.21, 10 Mo at 2.63 to 3.16", "Mo69": "H158 1.91, C102 2.45, 10 Mo at 2.67 to 3.16", "Mo70": "C102 2.26, 10 Mo at 2.66 to 3.20", "Mo87": "H157 1.90, H158 2.04, 10 Mo at 2.66 to 3.15", "C102": "H105 1.10, H104 1.11, O103 1.48, Mo70 2.26, Mo69 2.45", "O103": "C102 1.48, Si89 1.68, Mo67 2.21", "H157": "Mo87 1.90, Mo82 2.04, Mo86 2.08", "H158": "Mo69 1.91, Mo68 2.03, Mo87 2.04"}, "bader_charges_e": {"Mo67": 0.24, "Mo69": 0.26, "Mo70": 0.17, "Mo87": 0.26, "C102": -0.03, "O103": -1.4, "H157": -0.49, "H158": -0.49}, "work_function_eV": 2.74, "dipole_e_Å": 1.8, "other_bonds_since_the_reactants": "Mo68–H158, Mo69–H158, Mo82–H157, Mo86–H157 and Mo87–H158 formed"}, {"state": "saddle 2", "is": "a saddle", "energy_eV": 0.07, "lengths_Å": {"H158–C102": 1.28, "H157–H158": 3.8, "H157–Mo87": 1.91, "C102–Mo69": 2.48, "C102–Mo70": 2.47, "O103–Mo67": 2.3}, "angles_deg": {"H157–H158–C102": 129, "Mo69–C102–H158": 45, "Mo70–C102–H158": 112}, "imaginary_wavenumber_per_cm": 516, "bonded_neighbours_Å": {"Mo67": "O103 2.30, 10 Mo at 2.64 to 3.16", "Mo69": "H158 1.83, C102 2.48, 10 Mo at 2.66 to 3.20", "Mo70": "H105 1.87, C102 2.47, 10 Mo at 2.66 to 3.20", "Mo87": "H157 1.91, 10 Mo at 2.66 to 3.14", "C102": "H104 1.10, H105 1.22, H158 1.28, O103 1.44, Mo70 2.47, Mo69 2.48", "O103": "C102 1.44, Si89 1.70, Mo67 2.30", "H157": "Mo87 1.91, Mo82 2.05, Mo86 2.07", "H158": "C102 1.28, Mo69 1.83"}, "bader_charges_e": {"Mo67": 0.18, "Mo69": 0.07, "Mo70": 0.07, "Mo87": 0.15, "C102": 0.23, "O103": -1.39, "H157": -0.5, "H158": -0.07}, "work_function_eV": 2.68, "dipole_e_Å": 1.85, "other_bonds_since_the_reactants": "Mo70–H105, Mo82–H157 and Mo86–H157 formed"}, {"state": "the path's end", "is": "a minimum", "energy_eV": -0.51, "lengths_Å": {"H158–C102": 1.1, "H157–H158": 5.09, "H157–Mo87": 1.92, "C102–Mo69": 3.73, "C102–Mo70": 2.93, "O103–Mo67": 2.42}, "bonded_neighbours_Å": {"Mo67": "O103 2.42, 10 Mo at 2.66 to 3.19", "Mo69": "10 Mo at 2.62 to 3.17", "Mo70": "10 Mo at 2.65 to 3.18", "Mo87": "H157 1.92, 10 Mo at 2.65 to 3.14", "C102": "H104 1.09, H158 1.10, H105 1.11, O103 1.43", "O103": "C102 1.43, Si89 1.70, Mo67 2.42", "H157": "Mo87 1.92, Mo82 2.04, Mo86 2.06", "H158": "C102 1.10"}, "bader_charges_e": {"Mo67": 0.13, "Mo69": -0.1, "Mo70": -0.04, "Mo87": 0.1, "C102": 0.45, "O103": -1.41, "H157": -0.5, "H158": 0.02}, "work_function_eV": 2.7, "dipole_e_Å": 1.84, "other_bonds_since_the_reactants": "Mo82–H157 and Mo86–H157 formed"}, {"state": "the surface after the step", "is": "a minimum", "lengths_Å": {"H157–Mo87": 1.91}, "bonded_neighbours_Å": {"Mo67": "10 Mo at 2.66 to 3.15", "Mo69": "10 Mo at 2.65 to 3.16", "Mo70": "10 Mo at 2.66 to 3.16", "Mo87": "H157 1.91, 10 Mo at 2.66 to 3.15", "H157": "Mo87 1.91, Mo82 2.04, Mo86 2.05"}, "bader_charges_e": {"Mo67": -0.08, "Mo69": -0.1, "Mo70": -0.1, "Mo87": 0.09, "H157": -0.5}, "work_function_eV": 3.06, "dipole_e_Å": 1.54, "other_bonds_since_the_reactants": "Mo82–H157 and Mo86–H157 formed"}, {"state": "the leaving gas", "is": "a molecule of SiC₄H₁₂O", "lengths_Å": {"H158–C102": 1.09}, "bonded_neighbours_Å": {"C102": "H158 1.09, H104 1.10, H105 1.10, O103 1.41", "O103": "C102 1.41, Si89 1.65", "H158": "C102 1.09"}, "bader_charges_e": {"C102": 0.58, "O103": -1.42, "H158": 0.01}, "homo_lumo_gap_eV": {"r²SCAN+rVV10": 6.25}}], "vibrations_at_its_top": {"method": "r²SCAN+rVV10, harmonic, with imaginary wavenumbers written as negative", "moving_atoms": "C4H14MoOSi", "zero_point_energy_less_the_reactants_eV": 0.05, "wavenumbers_per_cm": [3113, 3096, 3094, 3091, 3079, 3063, 3008, 3001, 2989, 2920, 2540, 1787, 1760, 1467, 1452, 1446, 1440, 1434, 1428, 1418, 1287, 1275, 1272, 1268, 1251, 1159, 1112, 1072, 939, 912, 861, 858, 849, 801, 780, 763, 757, 726, 716, 689, 680, 665, 618, 572, 336, 273, 245, 225, 202, 199, 179, 169, 167, 161, 151, 146, 130, 114, 87, 68, 52, 22, -525]}, "positions_Å": {"saddle 2": "Mo67 6.14 6.48 12.65; Mo69 3.86 8.60 12.63; Mo70 3.38 5.94 12.64; Mo82 9.18 9.69 12.66; Mo86 6.87 11.90 12.67; Mo87 6.50 9.20 12.61; Si89 6.22 6.97 16.37; C90 8.04 6.64 16.22; H91 8.50 6.67 17.21; H92 8.53 7.39 15.59; H93 8.23 5.66 15.78; C94 5.92 8.73 16.90; H95 6.40 8.91 17.87; H96 6.36 9.41 16.17; H97 4.86 8.98 17.00; C98 5.40 5.72 17.48; H99 5.57 4.71 17.10; H100 4.32 5.88 17.55; H101 5.81 5.77 18.50; C102 4.14 7.17 14.64; O103 5.51 6.76 14.84; H104 3.67 7.37 15.62; H105 3.53 6.12 14.50; H157 7.56 10.29 13.76; H158 4.32 8.41 14.39", "the surface after the step": "Mo67 6.11 6.46 12.60; Mo69 3.82 8.63 12.60; Mo70 3.44 5.94 12.60; Mo82 9.18 9.68 12.66; Mo86 6.86 11.89 12.66; Mo87 6.49 9.17 12.61; H157 7.56 10.29 13.73"}, "notes_on_the_results": {"doubts": ["H157–H158 parted between intermediate 1 and intermediate 2, where no saddle was located, so the saddles given are those of other parts of the step.", "The path's start lies 0.45 eV above the adsorbed complex. No path up to it was converged, so a higher saddle may lie there.", "One of the potential's lowest adsorbed complexes reacted as DFT relaxed it, by this step or another, so there may be a way with no barrier."]}}], "rates": {"about": "Rates are by transition-state theory, from each named method's energies on r²SCAN+rVV10's structures, with a value for each temperature. The spread is the range of the methods' logarithms. rev-vdW-DF2 and optB88-vdW are close kin, so their agreement shows little. Gases are ideal, with their translation, rigid rotation, symmetry number and spin. Calculated vibrations are r²SCAN+rVV10's harmonic ones, of the whole molecule and of the surface's light atoms that it engages. A small imaginary one counts as real, and any under 50 cm⁻¹ is raised to that. Every site is taken to cover 0.2 nm², to match the calculated one, to ignore its neighbours and to trap each molecule that strikes it while it's empty. Desorption follows from that by detailed balance. “At once” marks a constant over kT/h, about 10¹³ s⁻¹, where this theory fails and no spread is given. A reaction's rate is how fast an unreacted site is converted for good, if that were its only reaction. A layer's group that leaves as a molecule counts as lost only once it's in the gas. The rate includes the wait for a molecule, so it can't exceed the collisions, and methods that all reach that limit may still differ on the barrier. Tunnelling, other conformers and a weakly bound molecule's free gliding are left out, so the spread isn't the whole error. These are single steps on an ideal face, and not rates of growth.", "celsius": [150, 250, 350, 450], "gas_pressure_Pa": 10, "log10_collisions_with_a_site_per_second": [5.3, 5.2, 5.2, 5.1], "the_whole_molecule": {"vibrations": "calculated", "entropy_of_adsorption_J_per_mol_K_at_250_C_and_1_bar": -108, "desorption": {"log10_prefactor_per_second_at_250_C": 14.6, "arrhenius_activation_energy_eV_at_250_C": {"r²SCAN+rVV10": 0.46, "rev-vdW-DF2": 0.35, "optB88-vdW": 0.31}, "log10_rate_constant_per_second": {"r²SCAN+rVV10": [9.1, 10.2, 10.9, 11.4], "rev-vdW-DF2": [10.4, 11.2, 11.8, 12.1], "optB88-vdW": [10.9, 11.6, 12.1, 12.4], "spread": [1.8, 1.4, 1.2, 1.0]}}, "log10_share_of_sites_taken_if_it_did_not_react": {"r²SCAN+rVV10": [-3.8, -5.0, -5.7, -6.2], "rev-vdW-DF2": [-5.2, -6.0, -6.6, -7.0], "optB88-vdW": [-5.7, -6.4, -6.9, -7.3], "spread": [1.9, 1.4, 1.2, 1.1]}}, "reactions": [{"equation": "C₄H₁₁OSi* + H₂ → SiMe₃(OMe) + H*", "note": "Its path passes through a minimum at -1.64 eV in r²SCAN+rVV10, and its rate includes the wait there, with another state's vibrations standing in for that minimum's.", "vibrations": "calculated", "over_its_transition_state_from_the_bound_molecule": {"log10_prefactor_per_second_at_250_C": 11.7, "arrhenius_activation_energy_eV_at_250_C": {"r²SCAN+rVV10": 0.52, "rev-vdW-DF2": 0.51, "optB88-vdW": 0.55}, "log10_rate_constant_per_second": {"r²SCAN+rVV10": [5.5, 6.7, 7.5, 8.1], "rev-vdW-DF2": [5.7, 6.8, 7.6, 8.2], "optB88-vdW": [5.1, 6.4, 7.2, 7.8], "spread": [0.6, 0.4, 0.4, 0.4]}}, "log10_reverse_rate_constant_per_second": {"r²SCAN+rVV10": [7.8, 8.6, 9.2, 9.7], "rev-vdW-DF2": [7.9, 8.8, 9.4, 9.8], "optB88-vdW": [6.6, 7.7, 8.5, 9.0], "spread": [1.3, 1.1, 0.9, 0.8]}, "desorption_of_its_by_product": {"log10_prefactor_per_second_at_250_C": 18.2, "arrhenius_activation_energy_eV_at_250_C": {"r²SCAN+rVV10": 0.82, "rev-vdW-DF2": 0.67, "optB88-vdW": 0.87}, "log10_rate_constant_per_second": {"r²SCAN+rVV10": [8.3, 10.2, 11.5, 12.4], "rev-vdW-DF2": [10.1, 11.7, 12.7, "at once"], "optB88-vdW": [7.7, 9.7, 11.1, 12.0], "spread": [2.4, 2.0, 1.6, null]}}, "log10_chance_that_a_colliding_molecule_reacts_before_it_leaves": {"r²SCAN+rVV10": [-3.7, -3.5, -3.4, -3.3], "rev-vdW-DF2": [-4.7, -4.4, -4.2, -4.0], "optB88-vdW": [-5.9, -5.3, -4.9, -4.6], "spread": [2.2, 1.8, 1.5, 1.3]}, "log10_rate_per_site_per_second": {"r²SCAN+rVV10": [-7.5, -3.4, -0.7, 1.2], "rev-vdW-DF2": [-6.2, -2.4, 0.1, 1.1], "optB88-vdW": [-6.5, -2.7, -0.2, 0.5], "spread": [1.3, 1.0, 0.8, 0.7]}}]}, "notes_on_the_results": {"doubts": ["The bound molecule has a bond far longer than in the gas (H–H, by 24%), so it's only loosely called whole."]}, "run_times": ["r²SCAN+rVV10 relaxation, with the learned potential PET-MAD choosing the steps, 7 runs (140 to 158 atoms): 289 to 1,859 s each on 16 vCPUs (AMD EPYC, Intel Xeon).", "r²SCAN+rVV10 single point, with a search for lower electronic states, 13 runs (140 to 158 atoms): 1,056 to 4,241 s each on 16 vCPUs (AMD EPYC, Intel Xeon).", "r²SCAN+rVV10 relaxation of a molecule in the DFT code, with the learned potential PET-MAD choosing the steps, 2 runs (2 to 18 atoms): 13 to 85 s each on 8 vCPUs (AMD EPYC, Intel Xeon).", "r²SCAN+rVV10 single point of a molecule in the DFT code, with a search for lower electronic states, 2 runs (2 to 18 atoms): 18 to 100 s each on 8 vCPUs (AMD EPYC, Intel Xeon).", "search for the step's paths with the learned potential PET-MAD and D3(BJ) (158 atoms): 5,570 s on 32 vCPUs (Intel Xeon).", "r²SCAN+rVV10 search for saddles and their ends in the DFT code, with the learned potential PET-MAD choosing the steps (158 atoms): 15,450 s on 16 vCPUs (AMD EPYC).", "anneals by molecular dynamics, and relaxations with a learned potential, and not DFT (140 atoms): 84 s on one shared H100.", "rev-vdW-DF2 single point of a molecule in the DFT code, with a search for lower electronic states, 2 runs (2 to 18 atoms): 10 to 62 s each on 8 vCPUs (AMD EPYC, Intel Xeon).", "optB88-vdW single point of a molecule in the DFT code, with a search for lower electronic states, 2 runs (2 to 18 atoms): 10 to 62 s each on 8 vCPUs (AMD EPYC, Intel Xeon).", "RPBE single point of a molecule in the DFT code, with a search for lower electronic states, 2 runs (2 to 18 atoms): 6 to 18 s each on 8 vCPUs (AMD EPYC, Intel Xeon).", "rev-vdW-DF2 single point, with a search for lower electronic states (156 atoms): 660 s on 16 vCPUs (AMD EPYC).", "optB88-vdW single point, with a search for lower electronic states (156 atoms): 623 s on 16 vCPUs (AMD EPYC).", "RPBE single point, with a search for lower electronic states (156 atoms): 567 s on 16 vCPUs (AMD EPYC).", "rev-vdW-DF2 single points on 6 structures in the DFT code, with a search for lower electronic states (158 atoms): 5,037 s on 16 vCPUs (AMD EPYC).", "optB88-vdW single points on 6 structures in the DFT code, with a search for lower electronic states (158 atoms): 4,830 s on 16 vCPUs (Intel Xeon).", "RPBE single points on 6 structures in the DFT code, with a search for lower electronic states (158 atoms): 3,669 s on 16 vCPUs (AMD EPYC).", "r²SCAN+rVV10 force constants by finite differences in the DFT code, 13 runs (140 to 158 atoms): 628 to 11,224 s each on 16 vCPUs (Intel Xeon).", "r²SCAN+rVV10 force constants by finite differences in the DFT code, 2 runs (2 to 18 atoms): 25 to 490 s each on 8 vCPUs (AMD EPYC)."]}